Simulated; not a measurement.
{"material": "amorphous SiO₂/largely crystalline HfO₂ with an oxide layer of 75% Sc and 25% Sm", "family": "dipole layers between amorphous silica and largely crystalline hafnia", "design": {"dopant": "Sm", "codopant": "Sc", "share": 75}, "added_cations_1e14_per_cm2": {"Sc": 5.44, "Sm": 1.81}, "method": "Learned potentials made this structure. NEP89 quenched the two films, and PET-MAD relaxed them, and then, with every mass set to 25 u, melted the middle of the stack at 5000 K, held it at 3200 K for 4.5 ps, cooled it to 1400 K in 9 ps and then to 100 K, and relaxed it. r²SCAN in our DFT code at 500 eV (PAW, Γ point, dipole correction) then relaxed it for up to 12 steps, towards 0.12 eV/Å. Atoms tagged 0 stayed where the potentials put them, and those tagged 2 moved as one body. The undoped stacks' and crystalline oxides' values were calculated beforehand in our DFT code, with the same PAW files. A threshold shift is the vacuum step of a blank, which is the same stack with a layer of HfO₂, less this stack's. The learned potential is poor for open 4f shells, so it melted Y in place of Sm, and only the DFT relaxation tells the two apart. There Sm is trivalent, with its 4f electrons held in the core, so their levels are left out of the gap.", "check_against_measurements": "This method missed its check: for six elements, differences between mean shifts were 0.32 V off, where 0.25 was allowed and predicting no change gives 0.44. That supports a large change's direction, and not its size. The other quantities are unchecked. Measured with Sc alone, in other stacks: −0.05 V for a whole film of its oxide, with fixed charge taken out (Adachi et al., ECS Transactions 11(4), 157, 2007). No measured shift was compared for Sm.", "limits": "There is no silicon channel, gate metal or fixed charge, and the layer was put at the interface by hand. The potentials have no explicit long-range electrostatics. PET-MAD's energies favour large dipoles more than r²SCAN's do, so it probably exaggerates differences between layers. The slab's free faces can set its gap. The melt's height is fixed by an assumed volume for each oxide, which the added thickness mostly repeats.", "note": "This is one small glass. Its step scatters from glass to glass by 0.6 to 1.2 V, depending on the layer, so only the mean of many is a prediction. A state's shares are as our DFT code divides it among the atoms, and another division would give other shares.", "caution": "Some of these results are doubtful; see the notes after them.", "zero_of_the_shifts": "The blank only adds HfO₂ to HfO₂, which should shift nothing, yet its vacuum step lies 0.26 ± 0.05 V from that of the stack with no layer, for an unknown cause. So the zero of these shifts is unsure by about that much, and those from the blank were mostly more negative than the measured ones. This layer's mean shift is negative from the blank and positive from the stack with no layer, so the calculation doesn't show which way it moves a threshold.", "threshold_shift_of_all_cells_V": {"mean": -0.193, "standard_error": 0.064, "cells": 128, "mean_from_the_stack_with_no_layer": 0.072}, "r2SCAN": {"vacuum_step_hafnia_less_silica_eV": -1.093, "slab_gap_eV": 4.169, "highest_filled_state_shares": {"O": 0.95, "Si": 0.0, "Hf": 0.04, "Sc": 0.0, "Sm": 0.0}, "lowest_empty_state_shares": {"O": 0.27, "Si": 0.03, "Hf": 0.01, "Sc": 0.68, "Sm": 0.0}, "threshold_shift_V": -0.198, "largest_force_left_eV_per_angstrom": 0.069, "dopants": {"Sc": {"effective_coordination_number": 4.82, "oxygen_bond_angstrom": 2.071, "share_of_its_oxygens_on_Si": 0.32, "share_of_its_oxygens_on_Hf": 0.68}, "Sm": {"effective_coordination_number": 5.83, "oxygen_bond_angstrom": 2.351, "share_of_its_oxygens_on_Si": 0.18, "share_of_its_oxygens_on_Hf": 0.73}}, "Si_O_Si_bridges": 43, "oxygens_on_one_Si": 10, "O_O_bonds": 0}, "structure_from_the_learned_potentials": {"cell_angstrom": [10.5, 10.5, 29.0], "elements": "O Si O Si O O O Si Si Si Si O O O O O O O Si O O O O O O O O Si Si O O O Si Si Si Si O O O O O Si O Si Si O O Si O O O Si Si Si O O Si O O O O O O O O O O Si Si O O Si O O O Hf Hf O O O O Hf Hf O O Hf O O O Hf Hf O Hf O O O O O O Hf Hf Hf O Hf Hf O O O O O O O O O Hf Hf Hf O O O O Hf Hf O O O Hf O O Hf O Hf Hf O Hf O O O O Hf O O O O O Sc Sc O Sc O Sm Sc O O O O Sc O O Sc O Sm O O", "tags": "00011100100010000111001100100010110000110000111000011111110011111011111012211122112222122111112111222211121111111112222122222211112121212212222211111111111111111111", "positions_angstrom": [[5.39, 8.342, 5.92], [2.246, 3.444, 6.004], [2.34, 6.485, 7.988], [3.547, 8.846, 10.903], [9.128, 5.168, 10.819], [8.394, 7.774, 14.052], [1.194, 2.421, 5.286], [0.856, 8.887, 6.502], [7.779, 4.414, 10.195], [4.861, 2.137, 6.618], [2.404, 6.354, 6.359], [0.125, 1.775, 7.611], [9.466, 9.954, 10.585], [1.341, 10.381, 6.065], [5.27, 7.155, 8.235], [6.27, 3.005, 6.63], [5.158, 4.375, 8.478], [3.254, 3.807, 10.155], [2.309, 0.884, 10.977], [3.638, 9.08, 12.479], [3.773, 2.955, 5.711], [7.704, 4.504, 8.514], [10.385, 8.321, 12.322], [2.214, 3.79, 12.849], [3.962, 6.274, 5.99], [1.108, 8.76, 8.1], [2.452, 7.759, 10.304], [6.443, 4.4, 7.483], [5.823, 9.786, 6.533], [7.312, 9.922, 5.945], [7.11, 0.421, 10.172], [1.628, 7.661, 5.764], [5.607, 5.306, 12.358], [6.821, 1.782, 10.988], [0.986, 2.712, 8.591], [5.941, 8.342, 9.091], [6.418, 5.698, 6.491], [5.719, 9.681, 8.162], [3.079, 10.216, 10.145], [1.094, 0.236, 11.868], [4.353, 1.982, 8.169], [0.433, 1.247, 6.108], [5.031, 0.62, 6.06], [8.786, 10.09, 6.497], [10.199, 9.926, 12.028], [5.052, 8.43, 10.426], [8.236, 9.37, 16.596], [1.553, 7.498, 9.001], [9.752, 8.802, 6.234], [9.444, 0.815, 5.645], [1.853, 4.984, 5.669], [2.744, 4.566, 11.508], [0.062, 5.281, 10.055], [6.763, 7.675, 14.244], [3.259, 0.547, 14.467], [3.419, 1.526, 11.979], [10.0, 7.636, 13.757], [5.488, 2.51, 10.408], [0.121, 3.906, 9.238], [8.699, 10.322, 8.113], [7.518, 8.398, 9.49], [6.533, 5.078, 11.017], [4.02, 5.503, 11.922], [0.174, 6.699, 9.343], [1.58, 1.835, 9.837], [2.088, 3.343, 7.603], [1.241, 5.222, 11.191], [8.218, 9.896, 9.588], [4.502, 3.148, 9.316], [7.991, 2.871, 10.635], [0.22, 8.643, 14.843], [5.295, 6.881, 6.634], [5.849, 9.468, 17.919], [7.735, 0.517, 23.71], [7.406, 9.267, 21.896], [4.717, 5.815, 19.471], [9.414, 10.314, 15.284], [0.823, 7.471, 20.149], [10.175, 0.522, 23.659], [4.878, 9.273, 21.7], [0.726, 2.428, 18.078], [7.228, 2.63, 14.426], [1.044, 4.017, 22.185], [2.484, 4.015, 23.712], [4.925, 7.521, 23.658], [8.88, 5.767, 23.285], [6.822, 3.852, 16.074], [7.734, 4.017, 23.714], [2.157, 2.267, 21.898], [9.964, 2.491, 19.562], [7.15, 3.701, 18.153], [3.596, 4.083, 19.839], [7.346, 0.382, 17.744], [5.948, 0.567, 20.081], [2.484, 0.516, 23.711], [8.33, 2.032, 18.477], [6.184, 5.602, 18.008], [8.424, 9.982, 19.118], [7.407, 2.268, 21.898], [3.629, 5.766, 23.286], [3.63, 9.265, 23.285], [6.294, 4.018, 22.187], [8.854, 4.361, 19.086], [10.204, 5.842, 19.533], [10.118, 9.092, 19.56], [2.156, 9.267, 21.897], [0.492, 0.59, 19.956], [6.061, 7.54, 19.992], [6.64, 1.48, 12.554], [0.784, 4.04, 20.088], [3.217, 2.297, 18.033], [6.108, 3.799, 19.916], [5.792, 2.0, 17.821], [2.742, 7.886, 16.02], [4.602, 2.173, 19.601], [1.043, 0.517, 22.186], [8.88, 2.267, 23.287], [10.175, 4.022, 23.656], [10.129, 2.274, 21.701], [9.06, 7.365, 18.892], [7.735, 7.517, 23.711], [1.044, 7.517, 22.183], [8.88, 9.267, 23.286], [2.484, 7.515, 23.709], [10.128, 9.276, 21.7], [10.128, 5.776, 21.7], [4.77, 9.319, 19.615], [3.173, 10.437, 16.936], [1.073, 9.183, 18.17], [2.138, 9.636, 15.383], [2.157, 5.765, 21.897], [1.804, 0.66, 18.23], [6.294, 7.517, 22.185], [3.367, 0.356, 19.637], [6.293, 0.516, 22.185], [0.967, 5.727, 18.013], [7.407, 5.766, 21.899], [10.175, 7.522, 23.656], [3.63, 7.622, 19.255], [3.629, 2.266, 23.287], [4.879, 2.272, 21.703], [4.924, 4.021, 23.658], [4.925, 0.518, 23.657], [4.878, 5.775, 21.702], [6.14, 6.602, 13.15], [3.804, 2.667, 13.669], [4.217, 1.608, 16.32], [6.412, 7.027, 15.703], [2.191, 4.056, 18.391], [6.129, 9.129, 14.039], [5.023, 5.225, 15.976], [4.931, 10.455, 13.303], [0.637, 0.365, 16.131], [5.583, 4.051, 13.427], [9.41, 0.073, 13.285], [3.675, 3.416, 15.518], [10.485, 4.362, 13.053], [8.93, 3.43, 13.667], [8.052, 1.302, 15.749], [2.219, 7.34, 17.815], [10.45, 6.101, 13.793], [7.189, 7.692, 17.805], [5.449, 1.581, 14.701], [3.593, 5.533, 17.69]]}, "structure_after_r2SCAN": {"cell_angstrom": [10.5, 10.5, 29.0], "elements": "O Si O Si O O O Si Si Si Si O O O O O O O Si O O O O O O O O Si Si O O O Si Si Si Si O O O O O Si O Si Si O O Si O O O Si Si Si O O Si O O O O O O O O O O Si Si O O Si O O O Hf Hf O O O O Hf Hf O O Hf O O O Hf Hf O Hf O O O O O O Hf Hf Hf O Hf Hf O O O O O O O O O Hf Hf Hf O O O O Hf Hf O O O Hf O O Hf O Hf Hf O Hf O O O O Hf O O O O O Sc Sc O Sc O Sm Sc O O O O Sc O O Sc O Sm O O", "tags": "00011100100010000111001100100010110000110000111000011111110011111011111012211122112222122111112111222211121111111112222122222211112121212212222211111111111111111111", "positions_angstrom": [[5.39, 8.342, 5.92], [2.246, 3.444, 6.004], [2.34, 6.485, 7.988], [3.528, 8.796, 10.893], [9.118, 5.169, 10.799], [8.392, 7.629, 13.814], [1.194, 2.421, 5.286], [0.856, 8.887, 6.502], [7.79, 4.392, 10.171], [4.861, 2.137, 6.618], [2.404, 6.354, 6.359], [0.125, 1.775, 7.611], [9.51, 9.887, 10.505], [1.341, 10.381, 6.065], [5.27, 7.155, 8.235], [6.27, 3.005, 6.63], [5.158, 4.375, 8.478], [3.237, 3.767, 10.109], [2.308, 0.82, 10.904], [3.585, 9.036, 12.468], [3.773, 2.955, 5.711], [7.704, 4.504, 8.514], [10.451, 8.242, 12.22], [2.193, 3.723, 12.736], [3.962, 6.274, 5.99], [1.108, 8.76, 8.1], [2.447, 7.7, 10.311], [6.443, 4.4, 7.483], [5.823, 9.786, 6.533], [7.312, 9.922, 5.945], [7.126, 0.386, 10.145], [1.628, 7.661, 5.764], [5.553, 5.282, 12.24], [6.853, 1.766, 10.92], [0.986, 2.712, 8.591], [5.941, 8.342, 9.091], [6.418, 5.698, 6.491], [5.719, 9.681, 8.162], [3.051, 10.134, 10.078], [1.115, 0.175, 11.823], [4.353, 1.982, 8.169], [0.433, 1.247, 6.108], [5.031, 0.62, 6.06], [8.786, 10.09, 6.497], [10.229, 9.842, 11.943], [5.053, 8.436, 10.43], [8.177, 9.299, 16.357], [1.553, 7.498, 9.001], [9.752, 8.802, 6.234], [9.444, 0.815, 5.645], [1.853, 4.984, 5.669], [2.715, 4.554, 11.433], [0.044, 5.296, 10.028], [6.772, 7.629, 14.041], [3.274, 0.486, 14.322], [3.459, 1.451, 11.848], [10.005, 7.54, 13.63], [5.517, 2.501, 10.372], [0.121, 3.906, 9.238], [8.699, 10.322, 8.113], [7.517, 8.37, 9.476], [6.512, 5.026, 10.942], [3.973, 5.512, 11.819], [0.156, 6.706, 9.307], [1.564, 1.808, 9.818], [2.088, 3.343, 7.603], [1.234, 5.235, 11.14], [8.227, 9.858, 9.566], [4.511, 3.141, 9.303], [8.03, 2.845, 10.579], [0.177, 8.543, 14.74], [5.295, 6.881, 6.634], [5.683, 9.356, 17.634], [7.582, 0.327, 23.416], [7.254, 9.077, 21.602], [4.547, 5.651, 19.209], [9.414, 10.264, 15.149], [0.728, 7.28, 19.849], [10.023, 0.332, 23.365], [4.726, 9.083, 21.406], [0.551, 2.249, 17.763], [7.238, 2.557, 14.315], [0.892, 3.827, 21.891], [2.331, 3.826, 23.417], [4.772, 7.332, 23.364], [8.728, 5.577, 22.991], [6.773, 3.778, 15.877], [7.582, 3.827, 23.42], [2.005, 2.077, 21.603], [9.841, 2.319, 19.28], [7.015, 3.553, 17.935], [3.446, 3.894, 19.529], [7.207, 0.222, 17.561], [5.817, 0.39, 19.781], [2.332, 0.326, 23.417], [8.138, 1.845, 18.362], [6.001, 5.428, 17.769], [8.251, 9.699, 18.874], [7.254, 2.078, 21.604], [3.477, 5.576, 22.992], [3.478, 9.075, 22.991], [6.142, 3.828, 21.892], [8.744, 4.197, 18.776], [10.114, 5.644, 19.245], [10.008, 8.89, 19.272], [2.004, 9.077, 21.603], [0.349, 0.405, 19.639], [5.893, 7.37, 19.718], [6.674, 1.455, 12.475], [0.675, 3.851, 19.788], [3.054, 2.086, 17.765], [5.96, 3.649, 19.675], [5.654, 1.871, 17.572], [2.732, 7.68, 15.714], [4.445, 1.995, 19.331], [0.891, 0.327, 21.892], [8.728, 2.078, 22.993], [10.023, 3.832, 23.361], [9.977, 2.084, 21.407], [9.01, 7.172, 18.614], [7.583, 7.327, 23.416], [0.892, 7.327, 21.889], [8.727, 9.077, 22.992], [2.332, 7.326, 23.415], [9.976, 9.086, 21.405], [9.976, 5.586, 21.406], [4.587, 9.159, 19.322], [3.112, 10.187, 16.727], [0.924, 8.991, 17.844], [2.168, 9.464, 15.118], [2.004, 5.576, 21.602], [1.648, 0.477, 17.919], [6.142, 7.327, 21.891], [3.219, 0.19, 19.385], [6.141, 0.326, 21.89], [0.82, 5.528, 17.684], [7.255, 5.576, 21.605], [10.023, 7.332, 23.362], [3.469, 7.465, 18.974], [3.477, 2.076, 22.993], [4.727, 2.083, 21.408], [4.772, 3.831, 23.364], [4.773, 0.329, 23.363], [4.726, 5.586, 21.407], [6.075, 6.612, 12.954], [3.783, 2.592, 13.537], [4.12, 1.42, 16.116], [6.388, 6.963, 15.467], [2.053, 3.868, 18.059], [6.208, 9.111, 13.842], [4.88, 5.181, 15.692], [4.984, 10.442, 13.168], [0.694, 0.29, 15.881], [5.499, 4.042, 13.314], [9.387, -0.022, 13.162], [3.559, 3.263, 15.365], [10.498, 4.282, 12.979], [8.934, 3.362, 13.536], [8.069, 1.255, 15.604], [2.086, 7.14, 17.505], [10.493, 6.02, 13.72], [7.094, 7.55, 17.596], [5.435, 1.526, 14.549], [3.41, 5.398, 17.442]]}, "notes_on_the_results": {"known_limit": "Where our DFT code holds a lanthanide's 4f shell in the core, it uses pslibrary's PAW files with an added f projector. That projector was set by agreement with VASP, so a repeat in VASP isn't wholly independent. "}, "run_times": ["melt and quench of 2 cells with the learned potential PET-MAD, 64 runs (164 atoms): 2,531 to 5,647 s each on 4 vCPUs (AMD EPYC, Intel Xeon).", "r²SCAN relaxation in our DFT code, 128 runs (164 atoms): 131 to 772 s each on 16 vCPUs (AMD EPYC, Intel Xeon).", "HSE06 single point in our DFT code, 4 runs (164 atoms): 539 to 1,003 s each on 16 vCPUs (AMD EPYC, Intel Xeon)."]}